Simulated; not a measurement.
{"material": "amorphous Hf₀.₆Sc₀.₄O₁.₈ on 4H-SiC", "family": "amorphous insulators on GaN and silicon carbide", "design": {"channel": "4H-SiC", "host": "Hf", "guest": "Sc", "share": 0.4, "nitrogen": 0}, "what": "one periodic stack of amorphous Hf₀.₆Sc₀.₄O₁.₈ and 4H-SiC(0001), with two interfaces", "formula": "Hf21Sc14C120H24O75Si120", "method": "Quenched from the melt with the learned potential PET-MAD, and partly relaxed in r²SCAN with the channel's inner planes held. The barriers use this stack's line-up, HSE06 edges for the channel, and dielectric-dependent PBE0 edges for the vibrating glass. The channel is two mirrored halves, whose backs are capped with hydrogen and face each other across a gap.", "check_against_measurements": {"summary": "Barriers for holes were compared with 18 photoemission values from three groups, mostly of simple oxides on GaN. A change of insulator within one group's values was 0.63 eV off, against 1.03 eV for predicting no change, but among the metal oxides alone it was hardly better than predicting no change. Barriers for electrons failed the same check (1.6 eV off, no better than no change), and oxynitrides, the interface's own dipole and the other properties are unchecked.", "properties": {"barrier for holes": {"bar": "missed, with an error in a change of 0.63 eV, where 0.5 was allowed and predicting no change gives 1.03", "least_change_taken_as_resolved": "0.65 eV"}}, "failed": {"barrier for electrons": "an error in a change of 1.63 eV, against a bar of 0.50 and 1.60 for predicting no change"}}, "known_limit": "Against 12 measured cases on GaN and SiC, ten of this method's conduction edges were within about 0.8 eV, as often high as low. MgO's was about 3 eV too low, and that of an oxide of Al and Ti 1.5 eV too high. So a change in the barrier for electrons between insulators was no better than predicting none.", "caveats": ["By our own rule, a cell is partly crystallised if its cations' strongest Bragg peak is over half a perfect crystal's. Glassy ones have 0.15 to 0.4 of it, and some lie between.", "The hybrid's gaps of these glasses can miss those of real films by about 2 eV either way. Silica's is 9.9 eV against a measured 8.9 (Afanas'ev and Stesmans, 2000), and MgO's barriers on GaN are 2.3 eV for holes and 0.1 for electrons, against a measured 1.2 and 2.8 (Supardan and colleagues, 2019)."], "against_photoemission": "This very pair wasn't compared. In the check's HfO₂ on 4H-SiC, the insulator's conduction edge over the channel's valence edge is 0.23 eV above one group's measured value, and the barrier for holes is 0.57 eV above one group's measured value. This design may miss by another amount.", "quench_ps": 13.8, "partly_crystallised": false, "strongest_bragg_peak_of_the_cations": 0.316, "barriers_ev": {"electrons": 1.122, "holes": 1.816}, "r2scan_gap_at_one_k_point_ev": 2.929, "largest_force_left_ev_angstrom": 0.069, "structure_from_learned_potential": {"lattice_angstrom": [[9.228, 5.328, 0.0], [-9.228, 5.328, 0.0], [0.0, 0.0, 43.8]], "sites_fractional": [["Si", 0.9986, 0.4984, 0.6254], ["Si", 0.1625, 0.8356, 0.627], ["Si", 0.9949, 0.0029, 0.6247], ["Si", 0.1668, 0.3357, 0.6257], ["Si", 0.3319, 0.6671, 0.6268], ["Si", 0.3337, 0.1666, 0.6252], ["Si", 0.4976, 0.498, 0.6273], ["Si", 0.6632, 0.8343, 0.6261], ["Si", 0.4972, 0.9976, 0.6261], ["Si", 0.6654, 0.333, 0.6248], ["Si", 0.8339, 0.664, 0.6268], ["Si", 0.8287, 0.1652, 0.6254], ["C", 0.1652, 0.6681, 0.6125], ["C", 0.3312, 0.9989, 0.6118], ["C", 0.1664, 0.168, 0.6117], ["C", 0.334, 0.5018, 0.6118], ["C", 0.4969, 0.8322, 0.6116], ["C", 0.4992, 0.3344, 0.6113], ["C", 0.6659, 0.6655, 0.6132], ["C", 0.8287, 0.9994, 0.6106], ["C", 0.6626, 0.1653, 0.6112], ["C", 0.833, 0.4993, 0.6113], ["C", 0.9963, 0.8338, 0.6119], ["C", 0.9988, 0.3324, 0.6115], ["Si", 0.1666, 0.6672, 0.5687], ["Si", 0.3329, 0.9996, 0.5684], ["Si", 0.1667, 0.167, 0.5683], ["Si", 0.3338, 0.5006, 0.5685], ["Si", 0.4993, 0.8331, 0.5684], ["Si", 0.4998, 0.3338, 0.5682], ["Si", 0.6665, 0.6663, 0.569], ["Si", 0.8322, 0.9996, 0.568], ["Si", 0.6657, 0.1661, 0.5682], ["Si", 0.8334, 0.5001, 0.5681], ["Si", 0.9991, 0.8331, 0.5685], ["Si", 0.9999, 0.3332, 0.5683], ["C", 0.1667, 0.5, 0.5539], ["C", 0.3333, 0.8333, 0.5539], ["C", 0.1667, 1.0, 0.5539], ["C", 0.3333, 0.3333, 0.5539], ["C", 0.5, 0.6667, 0.5539], ["C", 0.5, 0.1667, 0.5539], ["C", 0.6667, 0.5, 0.5539], ["C", 0.8333, 0.8333, 0.5539], ["C", 0.6667, 1.0, 0.5539], ["C", 0.8333, 0.3333, 0.5539], ["C", 0.0, 0.6667, 0.5539], ["C", 0.0, 0.1667, 0.5539], ["Si", 0.1667, 0.5, 0.5107], ["Si", 0.3333, 0.8333, 0.5107], ["Si", 0.1667, 1.0, 0.5107], ["Si", 0.3333, 0.3333, 0.5107], ["Si", 0.5, 0.6667, 0.5107], ["Si", 0.5, 0.1667, 0.5107], ["Si", 0.6667, 0.5, 0.5107], ["Si", 0.8333, 0.8333, 0.5107], ["Si", 0.6667, 1.0, 0.5107], ["Si", 0.8333, 0.3333, 0.5107], ["Si", 0.0, 0.6667, 0.5107], ["Si", 0.0, 0.1667, 0.5107], ["C", 0.1667, 0.6667, 0.4963], ["C", 0.3333, 0.0, 0.4963], ["C", 0.1667, 0.1667, 0.4963], ["C", 0.3333, 0.5, 0.4963], ["C", 0.5, 0.8333, 0.4963], ["C", 0.5, 0.3333, 0.4963], ["C", 0.6667, 0.6667, 0.4963], ["C", 0.8333, 0.0, 0.4963], ["C", 0.6667, 0.1667, 0.4963], ["C", 0.8333, 0.5, 0.4963], ["C", 0.0, 0.8333, 0.4963], ["C", 0.0, 0.3333, 0.4963], ["Si", 0.1667, 0.6667, 0.4532], ["Si", 0.3333, 0.0, 0.4532], ["Si", 0.1667, 0.1667, 0.4532], ["Si", 0.3333, 0.5, 0.4532], ["Si", 0.5, 0.8333, 0.4532], ["Si", 0.5, 0.3333, 0.4532], ["Si", 0.6667, 0.6667, 0.4532], ["Si", 0.8333, 0.0, 0.4532], ["Si", 0.6667, 0.1667, 0.4532], ["Si", 0.8333, 0.5, 0.4532], ["Si", 0.0, 0.8333, 0.4532], ["Si", 0.0, 0.3333, 0.4532], ["C", 1.0, 0.5, 0.439], ["C", 0.1667, 0.8333, 0.439], ["C", 0.0, 0.0, 0.439], ["C", 0.1667, 0.3333, 0.439], ["C", 0.3333, 0.6667, 0.439], ["C", 0.3333, 0.1667, 0.439], ["C", 0.5, 0.5, 0.439], ["C", 0.6667, 0.8333, 0.439], ["C", 0.5, 1.0, 0.439], ["C", 0.6667, 0.3333, 0.439], ["C", 0.8333, 0.6667, 0.439], ["C", 0.8333, 0.1667, 0.439], ["Si", 1.0, 0.5, 0.3957], ["Si", 0.1667, 0.8333, 0.3957], ["Si", 0.0, 0.0, 0.3957], ["Si", 0.1667, 0.3333, 0.3957], ["Si", 0.3333, 0.6667, 0.3957], ["Si", 0.3333, 0.1667, 0.3957], ["Si", 0.5, 0.5, 0.3957], ["Si", 0.6667, 0.8333, 0.3957], ["Si", 0.5, 1.0, 0.3957], ["Si", 0.6667, 0.3333, 0.3957], ["Si", 0.8333, 0.6667, 0.3957], ["Si", 0.8333, 0.1667, 0.3957], ["C", 0.1667, 0.6667, 0.3813], ["C", 0.3333, 0.0, 0.3813], ["C", 0.1667, 0.1667, 0.3813], ["C", 0.3333, 0.5, 0.3813], ["C", 0.5, 0.8333, 0.3813], ["C", 0.5, 0.3333, 0.3813], ["C", 0.6667, 0.6667, 0.3813], ["C", 0.8333, 0.0, 0.3813], ["C", 0.6667, 0.1667, 0.3813], ["C", 0.8333, 0.5, 0.3813], ["C", 0.0, 0.8333, 0.3813], ["C", 0.0, 0.3333, 0.3813], ["H", 0.1667, 0.6667, 0.3569], ["H", 0.3333, 0.0, 0.3569], ["H", 0.1667, 0.1667, 0.3569], ["H", 0.3333, 0.5, 0.3569], ["H", 0.5, 0.8333, 0.3569], ["H", 0.5, 0.3333, 0.3569], ["H", 0.6667, 0.6667, 0.3569], ["H", 0.8333, 0.0, 0.3569], ["H", 0.6667, 0.1667, 0.3569], ["H", 0.8333, 0.5, 0.3569], ["H", 0.0, 0.8333, 0.3569], ["H", 0.0, 0.3333, 0.3569], ["Si", 0.0008, 0.5054, 0.0006], ["Si", 0.1691, 0.8384, 0.9994], ["Si", 0.003, 0.004, 0.9996], ["Si", 0.1665, 0.3368, 0.0002], ["Si", 0.3333, 0.6697, 0.9999], ["Si", 0.3345, 0.17, 0.0009], ["Si", 0.4999, 0.5027, 0.9999], ["Si", 0.6674, 0.8356, 0.9997], ["Si", 0.5026, 0.0054, 0.9994], ["Si", 0.6695, 0.3387, 0.0003], ["Si", 0.8334, 0.6718, 0.9999], ["Si", 0.8363, 0.1736, 0.9993], ["C", 0.168, 0.6714, 0.014], ["C", 0.3358, 0.0035, 0.0143], ["C", 0.1676, 0.1695, 0.0143], ["C", 0.3332, 0.503, 0.0142], ["C", 0.5015, 0.8375, 0.0136], ["C", 0.5017, 0.3362, 0.0141], ["C", 0.6666, 0.67, 0.0145], ["C", 0.835, 0.0042, 0.0131], ["C", 0.6689, 0.1709, 0.0138], ["C", 0.8334, 0.5047, 0.0144], ["C", 0.0022, 0.8375, 0.0139], ["C", 0.0001, 0.3373, 0.0145], ["Si", 0.167, 0.6675, 0.0573], ["Si", 0.3338, 0.0004, 0.0575], ["Si", 0.1667, 0.1669, 0.0575], ["Si", 0.3332, 0.5006, 0.0574], ["Si", 0.5003, 0.834, 0.0572], ["Si", 0.5004, 0.3339, 0.0575], ["Si", 0.6665, 0.6673, 0.0574], ["Si", 0.8337, 0.0007, 0.0571], ["Si", 0.6671, 0.1673, 0.0573], ["Si", 0.8331, 0.5008, 0.0575], ["Si", 0.0005, 0.8341, 0.0573], ["Si", 0.9998, 0.3339, 0.0575], ["C", 0.1667, 0.5, 0.0717], ["C", 0.3333, 0.8333, 0.0717], ["C", 0.1667, 1.0, 0.0717], ["C", 0.3333, 0.3333, 0.0717], ["C", 0.5, 0.6667, 0.0717], ["C", 0.5, 0.1667, 0.0717], ["C", 0.6667, 0.5, 0.0717], ["C", 0.8333, 0.8333, 0.0717], ["C", 0.6667, 1.0, 0.0717], ["C", 0.8333, 0.3333, 0.0717], ["C", 0.0, 0.6667, 0.0717], ["C", 0.0, 0.1667, 0.0717], ["Si", 0.1667, 0.5, 0.115], ["Si", 0.3333, 0.8333, 0.115], ["Si", 0.1667, 1.0, 0.115], ["Si", 0.3333, 0.3333, 0.115], ["Si", 0.5, 0.6667, 0.115], ["Si", 0.5, 0.1667, 0.115], ["Si", 0.6667, 0.5, 0.115], ["Si", 0.8333, 0.8333, 0.115], ["Si", 0.6667, 1.0, 0.115], ["Si", 0.8333, 0.3333, 0.115], ["Si", 0.0, 0.6667, 0.115], ["Si", 0.0, 0.1667, 0.115], ["C", 0.1667, 0.6667, 0.1294], ["C", 0.3333, 0.0, 0.1294], ["C", 0.1667, 0.1667, 0.1294], ["C", 0.3333, 0.5, 0.1294], ["C", 0.5, 0.8333, 0.1294], ["C", 0.5, 0.3333, 0.1294], ["C", 0.6667, 0.6667, 0.1294], ["C", 0.8333, 0.0, 0.1294], ["C", 0.6667, 0.1667, 0.1294], ["C", 0.8333, 0.5, 0.1294], ["C", 0.0, 0.8333, 0.1294], ["C", 0.0, 0.3333, 0.1294], ["Si", 0.1667, 0.6667, 0.1725], ["Si", 0.3333, 0.0, 0.1725], ["Si", 0.1667, 0.1667, 0.1725], ["Si", 0.3333, 0.5, 0.1725], ["Si", 0.5, 0.8333, 0.1725], ["Si", 0.5, 0.3333, 0.1725], ["Si", 0.6667, 0.6667, 0.1725], ["Si", 0.8333, 0.0, 0.1725], ["Si", 0.6667, 0.1667, 0.1725], ["Si", 0.8333, 0.5, 0.1725], ["Si", 0.0, 0.8333, 0.1725], ["Si", 0.0, 0.3333, 0.1725], ["C", 1.0, 0.5, 0.1867], ["C", 0.1667, 0.8333, 0.1867], ["C", 0.0, 0.0, 0.1867], ["C", 0.1667, 0.3333, 0.1867], ["C", 0.3333, 0.6667, 0.1867], ["C", 0.3333, 0.1667, 0.1867], ["C", 0.5, 0.5, 0.1867], ["C", 0.6667, 0.8333, 0.1867], ["C", 0.5, 1.0, 0.1867], ["C", 0.6667, 0.3333, 0.1867], ["C", 0.8333, 0.6667, 0.1867], ["C", 0.8333, 0.1667, 0.1867], ["Si", 1.0, 0.5, 0.2299], ["Si", 0.1667, 0.8333, 0.2299], ["Si", 0.0, 0.0, 0.2299], ["Si", 0.1667, 0.3333, 0.2299], ["Si", 0.3333, 0.6667, 0.2299], ["Si", 0.3333, 0.1667, 0.2299], ["Si", 0.5, 0.5, 0.2299], ["Si", 0.6667, 0.8333, 0.2299], ["Si", 0.5, 1.0, 0.2299], ["Si", 0.6667, 0.3333, 0.2299], ["Si", 0.8333, 0.6667, 0.2299], ["Si", 0.8333, 0.1667, 0.2299], ["C", 0.1667, 0.6667, 0.2443], ["C", 0.3333, 0.0, 0.2443], ["C", 0.1667, 0.1667, 0.2443], ["C", 0.3333, 0.5, 0.2443], ["C", 0.5, 0.8333, 0.2443], ["C", 0.5, 0.3333, 0.2443], ["C", 0.6667, 0.6667, 0.2443], ["C", 0.8333, 0.0, 0.2443], ["C", 0.6667, 0.1667, 0.2443], ["C", 0.8333, 0.5, 0.2443], ["C", 0.0, 0.8333, 0.2443], ["C", 0.0, 0.3333, 0.2443], ["H", 0.1667, 0.6667, 0.2688], ["H", 0.3333, 0.0, 0.2688], ["H", 0.1667, 0.1667, 0.2688], ["H", 0.3333, 0.5, 0.2688], ["H", 0.5, 0.8333, 0.2688], ["H", 0.5, 0.3333, 0.2688], ["H", 0.6667, 0.6667, 0.2688], ["H", 0.8333, 0.0, 0.2688], ["H", 0.6667, 0.1667, 0.2688], ["H", 0.8333, 0.5, 0.2688], ["H", 0.0, 0.8333, 0.2688], ["H", 0.0, 0.3333, 0.2688], ["O", 0.142, 0.8825, 0.7322], ["Sc", 0.7277, 0.8675, 0.7502], ["Sc", 0.6661, 0.0069, 0.9315], ["Sc", 0.3107, 0.8147, 0.9314], ["Hf", 0.0531, 0.9129, 0.6947], ["Hf", 0.332, 0.3494, 0.8782], ["O", 0.0077, 0.0063, 0.9612], ["Hf", 0.6303, 0.1329, 0.7535], ["O", 0.1809, 0.8522, 0.9619], ["O", 0.2973, 0.7702, 0.7858], ["O", 0.3563, 0.7384, 0.8496], ["Hf", 0.829, 0.4663, 0.6952], ["Sc", 0.5408, 0.7667, 0.8707], ["O", 0.984, 0.3443, 0.9086], ["O", 0.4514, 0.0082, 0.7248], ["O", 0.8204, 0.158, 0.662], ["O", 0.335, 0.2546, 0.8365], ["O", 0.8187, 0.2251, 0.8359], ["O", 0.6681, 0.334, 0.6625], ["O", 0.1531, 0.3268, 0.9634], ["Sc", 0.0814, 0.2635, 0.7481], ["O", 0.497, 0.5034, 0.9631], ["O", 0.1841, 0.9445, 0.7916], ["O", 0.0211, 0.5374, 0.8477], ["O", 0.5588, 0.7416, 0.7741], ["O", 0.0266, 0.3258, 0.7898], ["O", 0.3285, 0.6663, 0.6647], ["O", 0.503, 0.3449, 0.9008], ["O", 0.8475, 0.0113, 0.9164], ["O", 0.3472, 0.1746, 0.6628], ["Hf", 0.7735, 0.5582, 0.7675], ["O", 0.8527, 0.8594, 0.7092], ["O", 0.7036, 0.2798, 0.7186], ["Hf", 0.8581, 0.4006, 0.9307], ["O", 0.832, 0.6849, 0.963], ["O", 0.8358, 0.6499, 0.6649], ["Hf", 0.0098, 0.6988, 0.876], ["O", 0.7421, 0.5603, 0.7223], ["O", 0.67, 0.1988, 0.9109], ["O", 0.3377, 0.6775, 0.9623], ["O", 0.5097, 0.0147, 0.9614], ["O", 0.6582, 0.6928, 0.9046], ["O", 0.9741, 0.0419, 0.8212], ["Hf", 0.1563, 0.511, 0.6961], ["O", 0.3379, 0.5249, 0.9002], ["Sc", 0.517, 0.2779, 0.8123], ["Sc", 0.1703, 0.0062, 0.9318], ["O", 0.9878, 0.0143, 0.6621], ["O", 0.3043, 0.4768, 0.804], ["Sc", 0.4713, 0.6315, 0.9351], ["O", 0.6797, 0.003, 0.7189], ["O", 0.5609, 0.7236, 0.7169], ["O", 0.4632, 0.1371, 0.7763], ["O", 0.4943, 0.4895, 0.6658], ["O", 0.8361, 0.7635, 0.7783], ["O", 0.665, 0.994, 0.866], ["Hf", 0.6515, 0.1771, 0.8634], ["O", 0.4959, 0.8282, 0.9137], ["O", 0.4807, 0.0784, 0.8361], ["Sc", 0.5127, 0.165, 0.691], ["O", 0.3366, 0.1679, 0.963], ["O", 0.6521, 0.832, 0.6635], ["Hf", 0.0241, 0.2058, 0.9301], ["O", 0.0043, 0.845, 0.9079], ["Sc", 0.1949, 0.5504, 0.8708], ["Hf", 0.4764, 0.838, 0.6993], ["Sc", 0.6773, 0.5363, 0.8722], ["Hf", 0.3117, 0.8811, 0.8213], ["Hf", 0.2767, 0.0803, 0.7527], ["O", 0.2149, 0.2083, 0.7733], ["O", 0.3503, 0.0194, 0.9135], ["Hf", 0.1728, 0.2742, 0.8148], ["O", 0.9916, 0.5076, 0.9636], ["O", 0.284, 0.7028, 0.7196], ["Hf", 0.3203, 0.3177, 0.6933], ["O", 0.9915, 0.2958, 0.7099], ["O", 0.1582, 0.3468, 0.8573], ["O", 0.6647, 0.3638, 0.8469], ["O", 0.1389, 0.8477, 0.8458], ["O", 0.8506, 0.69, 0.8489], ["O", 0.6727, 0.3368, 0.9618], ["O", 0.1832, 0.1866, 0.9088], ["Sc", 0.9869, 0.8547, 0.8132], ["O", 0.5023, 0.5387, 0.8549], ["O", 0.4921, 0.9915, 0.6639], ["Sc", 0.157, 0.718, 0.753], ["Hf", 0.4967, 0.2089, 0.9323], ["O", 0.1499, 0.8475, 0.664], ["Hf", 0.7736, 0.0139, 0.8237], ["Sc", 0.6736, 0.6783, 0.6898], ["O", 0.9707, 0.6003, 0.7842], ["Hf", 0.8284, 0.8165, 0.9311], ["O", 0.8356, 0.5295, 0.9015], ["O", 0.2623, 0.4273, 0.7211], ["O", 0.4234, 0.2493, 0.7209], ["O", 0.1802, 0.3505, 0.6632], ["O", 0.9958, 0.4939, 0.6632], ["O", 0.588, 0.4809, 0.7922], ["Hf", 0.9227, 0.4142, 0.8096], ["O", 0.1627, 0.6789, 0.9013], ["O", 0.9156, 0.0732, 0.7459], ["O", 0.6685, 0.8356, 0.9613], ["O", 0.146, 0.121, 0.7114], ["Hf", 0.5109, 0.6111, 0.8066], ["O", 0.6954, 0.0335, 0.7839], ["O", 0.737, 0.341, 0.7831], ["Hf", 0.8802, 0.084, 0.698], ["O", 0.0083, 0.5505, 0.7212], ["O", 0.656, 0.8008, 0.8315], ["O", 0.8385, 0.1806, 0.961]]}, "structure_after_r2scan": {"lattice_angstrom": [[9.228, 5.328, 0.0], [-9.228, 5.328, 0.0], [0.0, 0.0, 43.8]], "sites_fractional": [["Si", 0.9992, 0.497, 0.6257], ["Si", 0.1637, 0.8346, 0.6264], ["Si", 0.9953, 0.0012, 0.6247], ["Si", 0.1668, 0.3338, 0.6257], ["Si", 0.3316, 0.6649, 0.6267], ["Si", 0.3345, 0.1645, 0.6248], ["Si", 0.4972, 0.4955, 0.627], ["Si", 0.6637, 0.8326, 0.626], ["Si", 0.4974, 0.9956, 0.6258], ["Si", 0.6656, 0.3318, 0.6249], ["Si", 0.8359, 0.6644, 0.6267], ["Si", 0.8291, 0.1636, 0.6255], ["C", 0.1652, 0.6664, 0.6125], ["C", 0.3321, 0.9975, 0.6114], ["C", 0.1666, 0.1663, 0.6118], ["C", 0.3337, 0.5, 0.6118], ["C", 0.4972, 0.8304, 0.6115], ["C", 0.4997, 0.3328, 0.6111], ["C", 0.6663, 0.664, 0.6133], ["C", 0.8293, 0.9982, 0.6107], ["C", 0.6633, 0.1643, 0.6113], ["C", 0.8336, 0.4984, 0.6116], ["C", 0.9973, 0.8333, 0.6116], ["C", 0.9989, 0.3312, 0.6116], ["Si", 0.1665, 0.6667, 0.5688], ["Si", 0.3331, 0.9993, 0.5683], ["Si", 0.1667, 0.1667, 0.5683], ["Si", 0.3338, 0.5003, 0.5686], ["Si", 0.4993, 0.8327, 0.5684], ["Si", 0.5, 0.3335, 0.5682], ["Si", 0.6666, 0.666, 0.569], ["Si", 0.8323, 0.9994, 0.5681], ["Si", 0.6658, 0.166, 0.5683], ["Si", 0.8335, 0.4999, 0.5683], ["Si", 0.9991, 0.833, 0.5684], ["Si", 0.9999, 0.3329, 0.5684], ["C", 0.1667, 0.5, 0.5539], ["C", 0.3333, 0.8333, 0.5539], ["C", 0.1667, 1.0, 0.5539], ["C", 0.3333, 0.3333, 0.5539], ["C", 0.5, 0.6667, 0.5539], ["C", 0.5, 0.1667, 0.5539], ["C", 0.6667, 0.5, 0.5539], ["C", 0.8333, 0.8333, 0.5539], ["C", 0.6667, 1.0, 0.5539], ["C", 0.8333, 0.3333, 0.5539], ["C", 0.0, 0.6667, 0.5539], ["C", 0.0, 0.1667, 0.5539], ["Si", 0.1667, 0.5, 0.5107], ["Si", 0.3333, 0.8333, 0.5107], ["Si", 0.1667, 1.0, 0.5107], ["Si", 0.3333, 0.3333, 0.5107], ["Si", 0.5, 0.6667, 0.5107], ["Si", 0.5, 0.1667, 0.5107], ["Si", 0.6667, 0.5, 0.5107], ["Si", 0.8333, 0.8333, 0.5107], ["Si", 0.6667, 1.0, 0.5107], ["Si", 0.8333, 0.3333, 0.5107], ["Si", 0.0, 0.6667, 0.5107], ["Si", 0.0, 0.1667, 0.5107], ["C", 0.1667, 0.6667, 0.4963], ["C", 0.3333, 0.0, 0.4963], ["C", 0.1667, 0.1667, 0.4963], ["C", 0.3333, 0.5, 0.4963], ["C", 0.5, 0.8333, 0.4963], ["C", 0.5, 0.3333, 0.4963], ["C", 0.6667, 0.6667, 0.4963], ["C", 0.8333, 0.0, 0.4963], ["C", 0.6667, 0.1667, 0.4963], ["C", 0.8333, 0.5, 0.4963], ["C", 0.0, 0.8333, 0.4963], ["C", 0.0, 0.3333, 0.4963], ["Si", 0.1667, 0.6667, 0.4532], ["Si", 0.3333, 0.0, 0.4532], ["Si", 0.1667, 0.1667, 0.4532], ["Si", 0.3333, 0.5, 0.4532], ["Si", 0.5, 0.8333, 0.4532], ["Si", 0.5, 0.3333, 0.4532], ["Si", 0.6667, 0.6667, 0.4532], ["Si", 0.8333, 0.0, 0.4532], ["Si", 0.6667, 0.1667, 0.4532], ["Si", 0.8333, 0.5, 0.4532], ["Si", 0.0, 0.8333, 0.4532], ["Si", 0.0, 0.3333, 0.4532], ["C", 1.0, 0.5, 0.439], ["C", 0.1667, 0.8333, 0.439], ["C", 0.0, 0.0, 0.439], ["C", 0.1667, 0.3333, 0.439], ["C", 0.3333, 0.6667, 0.439], ["C", 0.3333, 0.1667, 0.439], ["C", 0.5, 0.5, 0.439], ["C", 0.6667, 0.8333, 0.439], ["C", 0.5, 1.0, 0.439], ["C", 0.6667, 0.3333, 0.439], ["C", 0.8333, 0.6667, 0.439], ["C", 0.8333, 0.1667, 0.439], ["Si", 1.0, 0.5, 0.3957], ["Si", 0.1667, 0.8333, 0.3957], ["Si", 0.0, 0.0, 0.3957], ["Si", 0.1667, 0.3333, 0.3957], ["Si", 0.3333, 0.6667, 0.3957], ["Si", 0.3333, 0.1667, 0.3957], ["Si", 0.5, 0.5, 0.3957], ["Si", 0.6667, 0.8333, 0.3957], ["Si", 0.5, 1.0, 0.3957], ["Si", 0.6667, 0.3333, 0.3957], ["Si", 0.8333, 0.6667, 0.3957], ["Si", 0.8333, 0.1667, 0.3957], ["C", 0.1667, 0.6667, 0.3813], ["C", 0.3333, 0.0, 0.3813], ["C", 0.1667, 0.1667, 0.3813], ["C", 0.3333, 0.5, 0.3813], ["C", 0.5, 0.8333, 0.3813], ["C", 0.5, 0.3333, 0.3813], ["C", 0.6667, 0.6667, 0.3813], ["C", 0.8333, 0.0, 0.3813], ["C", 0.6667, 0.1667, 0.3813], ["C", 0.8333, 0.5, 0.3813], ["C", 0.0, 0.8333, 0.3813], ["C", 0.0, 0.3333, 0.3813], ["H", 0.1667, 0.6667, 0.3569], ["H", 0.3333, 0.0, 0.3569], ["H", 0.1667, 0.1667, 0.3569], ["H", 0.3333, 0.5, 0.3569], ["H", 0.5, 0.8333, 0.3569], ["H", 0.5, 0.3333, 0.3569], ["H", 0.6667, 0.6667, 0.3569], ["H", 0.8333, 0.0, 0.3569], ["H", 0.6667, 0.1667, 0.3569], ["H", 0.8333, 0.5, 0.3569], ["H", 0.0, 0.8333, 0.3569], ["H", 0.0, 0.3333, 0.3569], ["Si", 0.0004, 0.5019, 0.0004], ["Si", 0.1687, 0.8347, 0.9995], ["Si", 0.0029, 0.0006, 0.9996], ["Si", 0.1664, 0.3334, 0.0001], ["Si", 0.3331, 0.6658, 0.0], ["Si", 0.3345, 0.1667, 0.0006], ["Si", 0.5002, 0.4992, 0.0], ["Si", 0.6669, 0.8316, 0.9997], ["Si", 0.5022, 0.0016, 0.9995], ["Si", 0.6692, 0.335, 0.0001], ["Si", 0.8333, 0.6686, 0.9999], ["Si", 0.8361, 0.1703, 0.9992], ["C", 0.1676, 0.6679, 0.0139], ["C", 0.3355, 0.0005, 0.0142], ["C", 0.1679, 0.1667, 0.0142], ["C", 0.3332, 0.4997, 0.0142], ["C", 0.5013, 0.8342, 0.0136], ["C", 0.5016, 0.333, 0.014], ["C", 0.6666, 0.667, 0.0145], ["C", 0.8349, 0.0012, 0.0128], ["C", 0.6688, 0.1679, 0.0138], ["C", 0.8333, 0.5018, 0.0141], ["C", 0.0019, 0.8345, 0.0139], ["C", 0.0004, 0.3347, 0.0144], ["Si", 0.1668, 0.6669, 0.0573], ["Si", 0.3337, 0.9999, 0.0573], ["Si", 0.1668, 0.1663, 0.0574], ["Si", 0.3331, 0.4999, 0.0573], ["Si", 0.5002, 0.8334, 0.0571], ["Si", 0.5004, 0.3332, 0.0573], ["Si", 0.6665, 0.6667, 0.0574], ["Si", 0.8336, 0.0002, 0.0569], ["Si", 0.6671, 0.1668, 0.0572], ["Si", 0.8329, 0.5002, 0.0573], ["Si", 0.0005, 0.8336, 0.0572], ["Si", 0.9998, 0.3334, 0.0574], ["C", 0.1667, 0.5, 0.0717], ["C", 0.3333, 0.8333, 0.0717], ["C", 0.1667, 1.0, 0.0717], ["C", 0.3333, 0.3333, 0.0717], ["C", 0.5, 0.6667, 0.0717], ["C", 0.5, 0.1667, 0.0717], ["C", 0.6667, 0.5, 0.0717], ["C", 0.8333, 0.8333, 0.0717], ["C", 0.6667, 1.0, 0.0717], ["C", 0.8333, 0.3333, 0.0717], ["C", 0.0, 0.6667, 0.0717], ["C", 0.0, 0.1667, 0.0717], ["Si", 0.1667, 0.5, 0.115], ["Si", 0.3333, 0.8333, 0.115], ["Si", 0.1667, 1.0, 0.115], ["Si", 0.3333, 0.3333, 0.115], ["Si", 0.5, 0.6667, 0.115], ["Si", 0.5, 0.1667, 0.115], ["Si", 0.6667, 0.5, 0.115], ["Si", 0.8333, 0.8333, 0.115], ["Si", 0.6667, 1.0, 0.115], ["Si", 0.8333, 0.3333, 0.115], ["Si", 0.0, 0.6667, 0.115], ["Si", 0.0, 0.1667, 0.115], ["C", 0.1667, 0.6667, 0.1294], ["C", 0.3333, 0.0, 0.1294], ["C", 0.1667, 0.1667, 0.1294], ["C", 0.3333, 0.5, 0.1294], ["C", 0.5, 0.8333, 0.1294], ["C", 0.5, 0.3333, 0.1294], ["C", 0.6667, 0.6667, 0.1294], ["C", 0.8333, 0.0, 0.1294], ["C", 0.6667, 0.1667, 0.1294], ["C", 0.8333, 0.5, 0.1294], ["C", 0.0, 0.8333, 0.1294], ["C", 0.0, 0.3333, 0.1294], ["Si", 0.1667, 0.6667, 0.1725], ["Si", 0.3333, 0.0, 0.1725], ["Si", 0.1667, 0.1667, 0.1725], ["Si", 0.3333, 0.5, 0.1725], ["Si", 0.5, 0.8333, 0.1725], ["Si", 0.5, 0.3333, 0.1725], ["Si", 0.6667, 0.6667, 0.1725], ["Si", 0.8333, 0.0, 0.1725], ["Si", 0.6667, 0.1667, 0.1725], ["Si", 0.8333, 0.5, 0.1725], ["Si", 0.0, 0.8333, 0.1725], ["Si", 0.0, 0.3333, 0.1725], ["C", 1.0, 0.5, 0.1867], ["C", 0.1667, 0.8333, 0.1867], ["C", 0.0, 0.0, 0.1867], ["C", 0.1667, 0.3333, 0.1867], ["C", 0.3333, 0.6667, 0.1867], ["C", 0.3333, 0.1667, 0.1867], ["C", 0.5, 0.5, 0.1867], ["C", 0.6667, 0.8333, 0.1867], ["C", 0.5, 1.0, 0.1867], ["C", 0.6667, 0.3333, 0.1867], ["C", 0.8333, 0.6667, 0.1867], ["C", 0.8333, 0.1667, 0.1867], ["Si", 1.0, 0.5, 0.2299], ["Si", 0.1667, 0.8333, 0.2299], ["Si", 0.0, 0.0, 0.2299], ["Si", 0.1667, 0.3333, 0.2299], ["Si", 0.3333, 0.6667, 0.2299], ["Si", 0.3333, 0.1667, 0.2299], ["Si", 0.5, 0.5, 0.2299], ["Si", 0.6667, 0.8333, 0.2299], ["Si", 0.5, 1.0, 0.2299], ["Si", 0.6667, 0.3333, 0.2299], ["Si", 0.8333, 0.6667, 0.2299], ["Si", 0.8333, 0.1667, 0.2299], ["C", 0.1667, 0.6667, 0.2443], ["C", 0.3333, 0.0, 0.2443], ["C", 0.1667, 0.1667, 0.2443], ["C", 0.3333, 0.5, 0.2443], ["C", 0.5, 0.8333, 0.2443], ["C", 0.5, 0.3333, 0.2443], ["C", 0.6667, 0.6667, 0.2443], ["C", 0.8333, 0.0, 0.2443], ["C", 0.6667, 0.1667, 0.2443], ["C", 0.8333, 0.5, 0.2443], ["C", 0.0, 0.8333, 0.2443], ["C", 0.0, 0.3333, 0.2443], ["H", 0.1667, 0.6667, 0.2688], ["H", 0.3333, 0.0, 0.2688], ["H", 0.1667, 0.1667, 0.2688], ["H", 0.3333, 0.5, 0.2688], ["H", 0.5, 0.8333, 0.2688], ["H", 0.5, 0.3333, 0.2688], ["H", 0.6667, 0.6667, 0.2688], ["H", 0.8333, 0.0, 0.2688], ["H", 0.6667, 0.1667, 0.2688], ["H", 0.8333, 0.5, 0.2688], ["H", 0.0, 0.8333, 0.2688], ["H", 0.0, 0.3333, 0.2688], ["O", 0.1389, 0.8682, 0.7298], ["Sc", 0.7245, 0.854, 0.7492], ["Sc", 0.6627, 0.9939, 0.9318], ["Sc", 0.3066, 0.8027, 0.9314], ["Hf", 0.0433, 0.8956, 0.6936], ["Hf", 0.3298, 0.3326, 0.8779], ["O", 0.008, 0.0014, 0.9611], ["Hf", 0.6321, 0.1213, 0.7537], ["O", 0.179, 0.8444, 0.962], ["O", 0.2928, 0.729, 0.7874], ["O", 0.3429, 0.709, 0.8511], ["Hf", 0.8292, 0.4554, 0.6957], ["Sc", 0.5309, 0.7412, 0.8705], ["O", 0.9919, 0.3401, 0.9085], ["O", 0.447, 0.0005, 0.7247], ["O", 0.8202, 0.1557, 0.6622], ["O", 0.3265, 0.2254, 0.8376], ["O", 0.8129, 0.2009, 0.8352], ["O", 0.6681, 0.3329, 0.6627], ["O", 0.1533, 0.3211, 0.9633], ["Sc", 0.0836, 0.2486, 0.748], ["O", 0.4981, 0.4977, 0.9633], ["O", 0.1849, 0.9021, 0.7877], ["O", 0.0127, 0.5158, 0.8488], ["O", 0.5623, 0.7087, 0.7719], ["O", 0.0257, 0.3061, 0.7906], ["O", 0.3273, 0.6619, 0.6647], ["O", 0.4997, 0.329, 0.9009], ["O", 0.8453, 0.0023, 0.9166], ["O", 0.3493, 0.1713, 0.6623], ["Hf", 0.7723, 0.5386, 0.767], ["O", 0.846, 0.8509, 0.7094], ["O", 0.7028, 0.2679, 0.7183], ["Hf", 0.8576, 0.3878, 0.9309], ["O", 0.8315, 0.68, 0.9629], ["O", 0.8434, 0.6575, 0.665], ["Hf", 0.0063, 0.686, 0.8759], ["O", 0.7398, 0.5485, 0.7218], ["O", 0.6695, 0.1837, 0.9105], ["O", 0.3365, 0.6694, 0.9625], ["O", 0.5094, 0.0081, 0.9614], ["O", 0.6546, 0.6794, 0.9046], ["O", 0.9676, 0.0143, 0.8201], ["Hf", 0.1559, 0.5032, 0.697], ["O", 0.3388, 0.5109, 0.8999], ["Sc", 0.5055, 0.2526, 0.813], ["Sc", 0.1681, 0.9953, 0.9318], ["O", 0.9854, 0.0078, 0.6622], ["O", 0.3048, 0.4395, 0.8013], ["Sc", 0.4685, 0.6208, 0.9352], ["O", 0.6742, 0.9918, 0.7187], ["O", 0.5536, 0.7138, 0.7155], ["O", 0.4632, 0.1261, 0.7756], ["O", 0.4926, 0.4842, 0.6654], ["O", 0.838, 0.7447, 0.7768], ["O", 0.6608, 0.9702, 0.8656], ["Hf", 0.6459, 0.1514, 0.8627], ["O", 0.4918, 0.8161, 0.9136], ["O", 0.4773, 0.051, 0.8347], ["Sc", 0.5137, 0.1592, 0.6907], ["O", 0.3373, 0.1608, 0.9627], ["O", 0.6536, 0.8291, 0.6634], ["Hf", 0.0237, 0.1953, 0.9306], ["O", 0.0012, 0.8348, 0.9073], ["Sc", 0.1753, 0.5195, 0.8742], ["Hf", 0.47, 0.829, 0.6986], ["Sc", 0.6745, 0.5139, 0.872], ["Hf", 0.309, 0.847, 0.8218], ["Hf", 0.278, 0.0631, 0.75], ["O", 0.2035, 0.173, 0.7737], ["O", 0.3474, 0.0071, 0.9135], ["Hf", 0.1653, 0.2447, 0.8149], ["O", 0.9903, 0.5004, 0.9633], ["O", 0.2807, 0.6951, 0.7201], ["Hf", 0.317, 0.3076, 0.6928], ["O", 0.9916, 0.2861, 0.7102], ["O", 0.157, 0.3297, 0.8565], ["O", 0.658, 0.3382, 0.8471], ["O", 0.1361, 0.8261, 0.8444], ["O", 0.8456, 0.6699, 0.8485], ["O", 0.6722, 0.329, 0.9616], ["O", 0.1794, 0.1742, 0.9089], ["Sc", 0.9883, 0.8287, 0.8109], ["O", 0.4997, 0.5155, 0.8544], ["O", 0.4918, 0.9876, 0.6636], ["Sc", 0.1561, 0.7105, 0.7554], ["Hf", 0.4966, 0.1955, 0.9325], ["O", 0.1535, 0.8469, 0.6633], ["Hf", 0.7677, 0.989, 0.8231], ["Sc", 0.6692, 0.6689, 0.6894], ["O", 0.9666, 0.5843, 0.7863], ["Hf", 0.8251, 0.8062, 0.9305], ["O", 0.8332, 0.515, 0.9018], ["O", 0.2617, 0.4171, 0.7212], ["O", 0.4218, 0.2404, 0.7205], ["O", 0.1797, 0.3455, 0.6632], ["O", 0.9973, 0.4911, 0.6637], ["O", 0.5926, 0.4589, 0.793], ["Hf", 0.9215, 0.3935, 0.81], ["O", 0.1564, 0.6659, 0.9023], ["O", 0.9105, 0.0642, 0.7454], ["O", 0.667, 0.8283, 0.9613], ["O", 0.1448, 0.1082, 0.7108], ["Hf", 0.5071, 0.5844, 0.8055], ["O", 0.6857, 0.0055, 0.7834], ["O", 0.7432, 0.3197, 0.7817], ["Hf", 0.8749, 0.0743, 0.6976], ["O", 0.0046, 0.5378, 0.7229], ["O", 0.64, 0.777, 0.8304], ["O", 0.8386, 0.1762, 0.9607]]}, "definitions": "The barrier for holes is the channel's valence edge less the insulator's, and that for electrons is the insulator's conduction edge less the channel's. By our own rule, the glass's valence edge passes over one filled level for every 20 anions, which in oxides usually puts it 0.2 to 0.7 eV under the highest, and with nitrogen can put it further. Its conduction edge passes over up to as many empty levels that are spread over fewer than ten atoms.", "run_times": ["r²SCAN and HSE06 on the channel's crystal (8 atoms): 8 s on 16 vCPUs (Intel Xeon).", "melt, quench and vibrations of the glass with PET-MAD, 6 runs (98 atoms): 1,134 to 1,281 s each on 4 vCPUs (Intel Xeon).", "r²SCAN relaxation of the glass in the DFT code, 6 runs (98 atoms): 154 to 332 s each on 16 vCPUs (AMD EPYC, Intel Xeon).", "levels of the glass in the DFT code, once with HSE06 and twice with dielectric-dependent PBE0, 6 runs (98 atoms): 350 to 711 s each on 16 vCPUs (AMD EPYC, Intel Xeon).", "melt and quench of the insulator on the channel with PET-MAD, 10 runs (278 atoms): 705 to 1,762 s each on 16 vCPUs (AMD EPYC, Intel Xeon).", "r²SCAN relaxation of the stack in the DFT code, 10 runs (374 atoms): 239 to 683 s each on 16 vCPUs (Intel Xeon)."]}